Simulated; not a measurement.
{"formula": "VCoNi2", "space_group": "Amm2", "property": "electric field gradients and quadrupole couplings", "method": {"name": "r²SCAN", "program": "our DFT code", "known_error": "In our tests on 74 crystals, none a known magnet or with a U, 83 quadrupole couplings lay typically 10% from the measured ones, but small ones can be far off, and in four salts with nearly degenerate d orbitals Fe's Mössbauer splittings were mostly 1.6 to 3 times too large."}, "notes": ["The gradients are for atoms at rest. Vzz is the tensor's principal value of largest size. A coupling is the size of eQVzz/h, for the isotope's tabulated quadrupole moment Q (Stone, IAEA, INDC(NDS)-0833, 2021). A site's number counts its element's sites in the structure's order.", "The gradients are those of the magnetic state, whose order, uneven filling of the orbitals or slight distortion can give a site a gradient or an asymmetry that the structure's symmetry forbids. Where it makes a site's atoms differ, the largest is given. An NQR line leaves out the hyperfine field of that order, which would split it.", "The remaining notes are on the crystal's structure and ground state.", "r²SCAN puts the magnetic metals Cr, Fe and Co too low in energy beside many of their compounds, so one that has been made can seem unstable, most of all where that element is among its competing phases.", "r²SCAN can give a metal moments that are too large, or that the real one lacks, and can choose the wrong order."], "caution": "Some of these results are doubtful; see the notes after them.", "values": {"sites": {"V1": {"Vzz_1e21_V_per_m2": -0.98, "asymmetry": 0.09, "Vzz_axis": "along a", "isotope": "51V", "quadrupole_coupling_size_MHz": 1.23, "highest_NQR_line_MHz": 0.263}, "V2": {"Vzz_1e21_V_per_m2": -2.49, "asymmetry": 0.46, "Vzz_axis": "along a", "isotope": "51V", "quadrupole_coupling_size_MHz": 3.12, "highest_NQR_line_MHz": 0.655}, "Co": {"Vzz_1e21_V_per_m2": 3.15, "asymmetry": 0.47, "isotope": "59Co", "quadrupole_coupling_size_MHz": 32.0, "highest_NQR_line_MHz": 6.69}, "Ni1": {"Vzz_1e21_V_per_m2": 1.69, "asymmetry": 0.55, "isotope": "61Ni", "quadrupole_coupling_size_MHz": 6.62, "highest_NQR_line_MHz": 3.47}, "Ni2": {"Vzz_1e21_V_per_m2": -1.18, "asymmetry": 0.18, "isotope": "61Ni", "quadrupole_coupling_size_MHz": 4.64, "highest_NQR_line_MHz": 2.33}, "Ni3": {"Vzz_1e21_V_per_m2": 1.08, "asymmetry": 0.97, "isotope": "61Ni", "quadrupole_coupling_size_MHz": 4.23, "highest_NQR_line_MHz": 2.42}}}, "structure": {"cell": {"a": 4.06, "b": 4.999, "c": 8.59}, "sites": [["V", "2a", 0, 0, 0], ["V", "2b", 0.5, 0, 0.3282], ["Co", "4d", 0, 0.2461, 0.7471], ["Ni", "2a", 0, 0, 0.4997], ["Ni", "2b", 0.5, 0, 0.8295], ["Ni", "4e", 0.5, 0.247, 0.581]], "relaxed_in": "r²SCAN", "starting_structure": "a guess, made by putting other elements into another crystal's structure, and relaxing or resizing it with learned potentials"}, "ground_state": {"method": "r²SCAN", "program": "our DFT code", "energy_above_hull_meV_per_atom": 23, "magnetic_order": "antiferromagnetic"}, "notes_on_the_results": {"notes": ["By Löwdin's projections, V1's d orbitals hold 4.01 electrons, and dxy + dx²−y² − (dxz + dyz)/2 − dz² is −0.01, with z along the axis of Vzz; V2's d orbitals hold 3.99 electrons, and dxy + dx²−y² − (dxz + dyz)/2 − dz² is −0.10, with z along the axis of Vzz. These counts move charge from anions to cations, so they compare only between sites with like neighbours, and to about 0.03 electron. A positive imbalance makes Vzz more positive, but uneven p orbitals, which aren't counted, often outweigh it.", "The gradient at Ni1, Ni2 and Ni3 is less sure than the known error says. In our repeats of gradients over 0.3 × 10²¹ V/m² that passed our other checks, our DFT code's and VASP's sizes differed by over a quarter at 17 of 48 sites of Ni and 12 of 44 of Ir, against 4% of all others.", "At Co, Ni1, Ni2 and Ni3, a coarser mesh of k-points may change the gradient by up to a quarter, or by 0.04 × 10²¹ V/m² where it is small.", "Where the asymmetry is near 1, Vzz's sign and axis say little."]}, "run_times": {"this_property": ["Our DFT code, r²SCAN single point with electric field gradients, 2 runs (16 atoms, spin-polarised): 97 s (504 k-points) and 3.4 min (1,080 k-points) on 16 vCPUs (AMD EPYC).", "Our DFT code, r²SCAN single point (16 atoms, 480 k-points, spin-polarised): 2.4 min on 16 vCPUs (AMD EPYC).", "Together these used 2.0 vCPU-hours."]}}